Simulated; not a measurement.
{"step": "PH* → H* + P*", "face": "CoSi(100)", "about": "Part of a network of reactions for the thermal atomic layer deposition of CoSi on itself. The slab was cut from the crystal at rev-vdW-DF2's lattice (a = 4.419 Å), and is 7.5 Å thick, with its lowest 50% of atoms held and Co and Si outermost. In rev-vdW-DF2 it had the lowest surface energy, by only 1 to 3%, of 29 endings of 6 low-index faces that aren't polar, each in its smallest cell, at chemical potentials midway between those of the film's equilibria with its two neighbouring solids. In rev-vdW-DF2's tests of this slab with Cl, CO and an adatom, a finer k-mesh than the energies' moved an energy of adsorption by up to 0.008 eV (0.5%), a wider cell (where the site was the same) by 0.005 eV (0.3%), and more held layers by 0.01 eV (0.7%), where the percentages are of those energies' mean size. The clean slab has no moment in rev-vdW-DF2, but r²SCAN+rVV10 has a magnetic state that is 20 meV an atom lower, which isn't used.", "method": "Plane-wave PAW DFT in our DFT code. rev-vdW-DF2 made the structures and vibrations, from starts that learned potentials proposed, and r²SCAN+rVV10, optB88-vdW and RPBE are single points on those structures. optB88-vdW is close kin to rev-vdW-DF2, so their agreement shows little, and RPBE has no dispersion, so it binds large fragments too weakly. A star marks what is adsorbed. Each fragment is alone in its cell on a clean face, where a film that grows is crowded and rough. Energies are electronic, with no zero-point energy unless they say so. The slab is Co48Si48, with its lowest 48 atoms held, in a cell of 1.17 nm² by 22.5 Å, with a dipole correction. Its k-mesh is 2×2 shifted for structures and 3×3 for energies, which are extrapolated from a Gaussian smearing of 0.2 eV. Each energy had a search for lower electronic states. rev-vdW-DF2's also tested for a magnet, and the other methods have spin only where it found one. Wavenumbers are with the slab held still, so by the reduced mass the stretch of a bond to one of its atoms is too low, by up to about half where that atom is much the lighter. Reactants and products are each at their lowest found, and apart, from runs that aren't among those timed here. Atoms count as bonded within 1.22 times the sum of their covalent radii plus 0.1 Å, and hollows of different stacking aren't told apart.", "search": "The learned potential PET-MAD began 18 scans and 40 guesses with the bonds half made, and refined the lowest, which it also tried at 24 other places. Another learned potential climbed from 32 copies of the lowest tops. DFT tried 3 of the lowest paths, and a lower one may exist. Moves between sites and conformers are taken to be faster than the step. One calculator jumped between all these structures, which is the likely cause of any warning on its trajectory's energy.", "known_errors": ["Against 15 barriers of small molecules on Ru, Rh, Ir and NiAl, derived from measurements (three are those of functionals that match molecular beams, one of them RPBE), the mean absolute error was 0.41 eV (46% of the mean size) in rev-vdW-DF2, 0.50 (55%) in r²SCAN+rVV10, 0.35 (39%) in optB88-vdW and 0.16 (18%) in RPBE. On average rev-vdW-DF2 put the 7 from the gas 0.56 eV (77%) too low, the 5 splittings on the surface 0.29 eV (31%) too low and the 3 recombinations 0.28 eV (22%) too high. In rev-vdW-DF2, 29 differences between them of over 0.2 eV (0.87 on average) were 58% off, and 86% had the right sign. So rev-vdW-DF2 missed our pass mark (0.2 eV and 25%, with differences under 50% off and 85% right in sign). RPBE met it. Trends between faces are barely tested. No measured case had a halogen, a precursor or a large ligand, or was on Mo or a silicide.", "A random 162 steps were searched again on PET-MAD alone, about three times as hard and from another seed. In rev-vdW-DF2 its top was over 0.1 eV lower (about 14% of a typical barrier) in 24, and that much higher in 11. Only 10 of the lower ones were converged saddles that lead to the products, and those were at most 0.5 eV lower.", "As a test of the program alone, VASP made r²SCAN+rVV10 single points on the same structures for 1099 steps of smaller fragments without spin. Its barriers differed from our DFT code's by a mean 0.004 eV (0.6% of their mean size), and by at most 0.03."], "outcome": "The top is a saddle that was converged on DFT's forces, with a negative curvature along its mode. DFT relaxations from its two sides gave the structures before and after it. Those could stop at 0.05 eV/Å, so either may be a shelf and no true minimum.", "top_above_the_reactants_eV": {"rev-vdW-DF2": 0.01, "r²SCAN+rVV10": 0.03, "optB88-vdW": 0.01, "RPBE": 0.02, "range": "0.02 eV, of values near zero (0.02 eV without RPBE)"}, "reaction_energy_eV": {"rev-vdW-DF2": -0.08, "r²SCAN+rVV10": -0.07, "optB88-vdW": -0.09, "RPBE": -0.1, "range": "0.03 eV, of values near zero (0.02 eV without RPBE)", "signs": "agree"}, "rates": {"about": "By transition-state theory, at kT/h over the highest in free energy of the top and the two sides, with no tunnelling, diffusion or count of equivalent paths. Where two fragments meet, a constant is per site, and is to be multiplied by both coverages. The adsorbate's atoms vibrate harmonically on a rigid slab, with imaginary modes and those under 50 cm⁻¹ raised to that, which understates the entropy of what is loosely bound.", "°C": [200, 300, 400], "forward": {"rev-vdW-DF2_zero_point_change_to_the_top_eV": -0.03, "rev-vdW-DF2_prefactor_over_the_top_at_300_°C_per_s": "8.2e+12", "log10_rate_constant_per_s": {"rev-vdW-DF2": [13.0, 13.1, 13.1], "r²SCAN+rVV10": [12.9, 12.9, 13.0], "optB88-vdW": [13.0, 13.1, 13.1], "RPBE": [13.0, 13.0, 13.1], "range": [0.1, 0.2, 0.1], "range_without_RPBE": [0.1, 0.2, 0.1]}}, "backward": {"rev-vdW-DF2_zero_point_change_to_the_top_eV": -0.04, "rev-vdW-DF2_prefactor_over_the_top_at_300_°C_per_s": "1.0e+13", "log10_rate_constant_per_s": {"rev-vdW-DF2": [12.3, 12.5, 12.7], "r²SCAN+rVV10": [12.3, 12.5, 12.6], "optB88-vdW": [12.1, 12.4, 12.6], "RPBE": [12.1, 12.3, 12.5], "range": [0.2, 0.2, 0.2], "range_without_RPBE": [0.2, 0.1, 0.1]}}}, "in_rev-vdW-DF2": {"apart": {"PH*": "P to 2 Co and 1 Si; H to 1 Co", "H*": "H to 1 Co and 1 Si", "P*": "P to 2 Co and 1 Si"}, "along_the_path": {"before": {"eV_against_the_top_on_the_structures_mesh": -0.01, "parting_P1–H2_Å": 1.73, "bonded": "P to 2 Co and 1 Si; H to 1 Co"}, "top": {"eV_against_the_top_on_the_structures_mesh": 0.0, "parting_P1–H2_Å": 1.95, "bonded": "P to 2 Co and 1 Si; H to 1 Co"}, "after": {"eV_against_the_top_on_the_structures_mesh": -0.15, "parting_P1–H2_Å": 2.91, "bonded": "P to 2 Co and 1 Si; H to 1 Co and 1 Si"}}, "at_the_top": {"bonds_to_the_slab_Å": {"P1–Si(s)": [2.21], "P1–Co(s)": [2.26, 2.35], "H2–Co(s)": [1.53]}, "bader_charge_e": -0.6, "bader_charges_e": {"P1": -0.46, "H2": -0.14}, "work_function_eV": {"clean": 4.79, "with_it": 4.88}, "d_band_centre_of_the_bonded_atoms_when_clean_eV": -1.2, "largest_move_of_a_slab_atom_Å": 0.24, "wavenumbers_cm-1": "285i 164 224 360 373 1788", "structure_Å": "P1 0.00 0.00 1.38; H2 0.97 -1.68 1.54; Co(s) 0.17 0.86 -0.80; Si(s) -1.59 -0.67 0.02; Co(s) 0.81 -1.61 0.03"}}, "run_times": ["a search for a fragment's poses with the learned potential PET-MAD (98 atoms): 197 s on 16 vCPUs (Intel Xeon).", "a search for a step's saddles with the learned potential PET-MAD (98 atoms): 762 s on 16 vCPUs (AMD EPYC).", "rev-vdW-DF2 search for a saddle and its ends in our DFT code, with the learned potential PET-MAD choosing the steps, 2 runs (98 atoms): 667 to 1,759 s each on 16 vCPUs (Intel Xeon).", "rev-vdW-DF2 relaxation of a slab in our DFT code (96 atoms): 26 s on 16 vCPUs (AMD EPYC).", "rev-vdW-DF2 single point on a slab in our DFT code, with a search for lower electronic states, 3 runs (96 to 98 atoms): 20 to 430 s each on 16 vCPUs (AMD EPYC).", "r²SCAN+rVV10 single point on a slab in our DFT code, with a search for lower electronic states, 2 runs (96 to 98 atoms): 140 to 382 s each on 16 vCPUs (AMD EPYC, Intel Xeon).", "optB88-vdW single point on a slab in our DFT code, with a search for lower electronic states, 2 runs (96 to 98 atoms): 38 to 189 s each on 16 vCPUs (AMD EPYC, Intel Xeon).", "RPBE single point on a slab in our DFT code, with a search for lower electronic states, 2 runs (96 to 98 atoms): 33 to 43 s each on 16 vCPUs (AMD EPYC).", "searches for saddles and their ends with a learned potential, and not DFT (98 atoms): 18 s on one shared H100.", "rev-vdW-DF2 force constants of an adsorbate by finite differences in our DFT code (98 atoms): 157 s on 16 vCPUs (AMD EPYC)."]}